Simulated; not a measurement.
{"step": "CH2CHC* → CHCHC* + H*", "face": "TiN(100)", "about": "Part of a network of reactions for the thermal atomic layer deposition of TiN on itself. The slab was cut from the crystal at rev-vdW-DF2's lattice (a = 4.230 Å), and is 6.4 Å thick, with its lowest 50% of atoms held and N and Ti outermost. In rev-vdW-DF2 it had the lowest surface energy of 6 endings with the film's own formula, of 6 low-index faces that aren't polar, each in its smallest cell. In rev-vdW-DF2's tests of this slab with Cl, CO and an adatom, a finer k-mesh than the energies' moved an energy of adsorption by up to 0.03 eV (1.4%), a wider cell (where the site was the same) by 0.010 eV (0.5%), and more held layers by 0.12 eV (6.2%), where the percentages are of those energies' mean size. Its low work function can bring the program's warning of density in the vacuum, but 7.5 Å more vacuum moved the energies of NH₃, NH₂ and Br by under 0.001 eV (0.1% of their binding). Vibrations are taken on a rigid slab, so by the reduced mass the stretch of a bond to one of its N, other than H's, can be a quarter or more too low.", "method": "Plane-wave PAW DFT in our DFT code. rev-vdW-DF2 made the structures and vibrations, from starts that learned potentials proposed, and r²SCAN+rVV10, optB88-vdW and RPBE are single points on those structures. optB88-vdW is close kin to rev-vdW-DF2, so their agreement shows little, and RPBE has no dispersion, so it binds large fragments too weakly. A star marks what is adsorbed. Each fragment is alone in its cell on a clean face, where a film that grows is crowded and rough. Energies are electronic, with no zero-point energy unless they say so. The slab is Ti48N48, with its lowest 48 atoms held, in a cell of 1.07 nm² by 22.5 Å, with a dipole correction. Its k-mesh is 2×2 shifted for structures and 3×3 for energies, which are extrapolated from a Gaussian smearing of 0.2 eV. Each energy had a search for lower electronic states. rev-vdW-DF2's also tested for a magnet, and the other methods have spin only where it found one. Wavenumbers are with the slab held still, so by the reduced mass the stretch of a bond to one of its atoms is too low, by up to about half where that atom is much the lighter. Reactants and products are each at their lowest found, and apart, from runs that aren't among those timed here. Atoms count as bonded within 1.22 times the sum of their covalent radii plus 0.1 Å, and hollows of different stacking aren't told apart.", "search": "The learned potential PET-MAD began 18 scans and 40 guesses with the bonds half made, and refined the lowest, which it also tried at 24 other places. Another learned potential climbed from 32 copies of the lowest tops. DFT tried 1 of the lowest paths, and a lower one may exist. Moves between sites and conformers are taken to be faster than the step. One calculator jumped between all these structures, which is the likely cause of any warning on its trajectory's energy.", "known_errors": ["Against 15 barriers of small molecules on Ru, Rh, Ir and NiAl, derived from measurements (three are those of functionals that match molecular beams, one of them RPBE), the mean absolute error was 0.41 eV (46% of the mean size) in rev-vdW-DF2, 0.50 (55%) in r²SCAN+rVV10, 0.35 (39%) in optB88-vdW and 0.16 (18%) in RPBE. On average rev-vdW-DF2 put the 7 from the gas 0.56 eV (77%) too low, the 5 splittings on the surface 0.29 eV (31%) too low and the 3 recombinations 0.28 eV (22%) too high. In rev-vdW-DF2, 29 differences between them of over 0.2 eV (0.87 on average) were 58% off, and 86% had the right sign. So rev-vdW-DF2 missed our pass mark (0.2 eV and 25%, with differences under 50% off and 85% right in sign). RPBE met it. Trends between faces are barely tested. No measured case had a halogen, a precursor or a large ligand, or was on Mo or a silicide.", "A random 162 steps were searched again on PET-MAD alone, about three times as hard and from another seed. In rev-vdW-DF2 its top was over 0.1 eV lower (about 14% of a typical barrier) in 24, and that much higher in 11. Only 10 of the lower ones were converged saddles that lead to the products, and those were at most 0.5 eV lower.", "As a test of the program alone, VASP made r²SCAN+rVV10 single points on the same structures for 1099 steps of smaller fragments without spin. Its barriers differed from our DFT code's by a mean 0.004 eV (0.6% of their mean size), and by at most 0.03."], "outcome": "The top is a saddle that was converged on DFT's forces, with a negative curvature along its mode. DFT relaxations from its two sides gave the structures before and after it. Those could stop at 0.05 eV/Å, so either may be a shelf and no true minimum.", "top_above_the_reactants_eV": {"rev-vdW-DF2": 1.24, "r²SCAN+rVV10": 1.32, "optB88-vdW": 1.31, "RPBE": 1.33, "range": "0.09 eV, 7% of their mean size (0.08 eV without RPBE)"}, "reaction_energy_eV": {"rev-vdW-DF2": 1.0, "r²SCAN+rVV10": 0.91, "optB88-vdW": 0.91, "RPBE": 0.97, "range": "0.09 eV, 9% of their mean size (0.09 eV without RPBE)", "signs": "agree"}, "rates": {"about": "By transition-state theory, at kT/h over the highest in free energy of the top and the two sides, with no tunnelling, diffusion or count of equivalent paths. Where two fragments meet, a constant is per site, and is to be multiplied by both coverages. The adsorbate's atoms vibrate harmonically on a rigid slab, with imaginary modes and those under 50 cm⁻¹ raised to that, which understates the entropy of what is loosely bound.", "°C": [200, 300, 400], "forward": {"rev-vdW-DF2_zero_point_change_to_the_top_eV": -0.12, "rev-vdW-DF2_prefactor_over_the_top_at_300_°C_per_s": "5.4e+12", "log10_rate_constant_per_s": {"rev-vdW-DF2": [0.9, 3.0, 4.4], "r²SCAN+rVV10": [0.0, 2.3, 3.8], "optB88-vdW": [0.1, 2.3, 3.9], "RPBE": [-0.1, 2.1, 3.8], "range": [1.0, 0.9, 0.6], "range_without_RPBE": [0.9, 0.7, 0.6]}}, "backward": {"rev-vdW-DF2_zero_point_change_to_the_top_eV": 0.01, "rev-vdW-DF2_prefactor_over_the_top_at_300_°C_per_s": "3.1e+12", "log10_rate_constant_per_s": {"rev-vdW-DF2": [9.8, 10.3, 10.6], "r²SCAN+rVV10": [8.0, 8.8, 9.3], "optB88-vdW": [8.1, 8.9, 9.4], "RPBE": [8.6, 9.3, 9.8], "range": [1.8, 1.5, 1.3], "range_without_RPBE": [1.8, 1.5, 1.3]}}}, "in_rev-vdW-DF2": {"apart": {"CH2CHC*": "C to 1 N and 2 Ti; C to 1 Ti", "CHCHC*": "C to 1 N and 3 Ti; C to 1 Ti", "H*": "H to 1 Ti"}, "along_the_path": {"before": {"eV_against_the_top_on_the_structures_mesh": -1.23, "parting_C4–H5_Å": 1.11, "bonded": "C to 1 N and 2 Ti; C to 1 Ti"}, "top": {"eV_against_the_top_on_the_structures_mesh": 0.0, "parting_C4–H5_Å": 1.54, "bonded": "C to 1 N and 2 Ti; C to 1 Ti; H to 1 N and 1 Ti"}, "after": {"eV_against_the_top_on_the_structures_mesh": -0.09, "parting_C4–H5_Å": 1.99, "bonded": "C to 1 N and 2 Ti; C to 1 Ti; H to 1 N"}}, "at_the_top": {"bonds_to_the_slab_Å": {"C1–N(s)": [1.41], "C1–Ti(s)": [2.1, 2.41], "C4–Ti(s)": [2.17], "H5–N(s)": [1.23], "H5–Ti(s)": [1.97]}, "own_bonds_Å": {"C1–C2": 1.43, "C2–H3": 1.1, "C2–C4": 1.39, "C4–H6": 1.1}, "bader_charge_e": -0.44, "bader_charges_e": {"C1": -0.21, "C2": -0.07, "H3": 0.01, "C4": -0.48, "H5": 0.31, "H6": -0.01}, "work_function_eV": {"clean": 3.17, "with_it": 3.53}, "d_band_centre_of_the_bonded_atoms_when_clean_eV": 0.79, "largest_move_of_a_slab_atom_Å": 0.25, "wavenumbers_cm-1": "1178i 150 242 282 391 477 617 667 754 900 1016 1064 1173 1236 1346 1424 2991 3014", "structure_Å": "C1 0.00 0.00 1.21; C2 -0.06 0.92 2.30; H3 0.13 0.52 3.30; C4 -0.34 2.27 2.06; H5 0.76 2.74 1.09; H6 -0.38 2.93 2.93; Ti(s) 0.13 -1.69 -0.03; Ti(s) 1.87 0.75 -0.11; N(s) -0.32 0.51 -0.07; Ti(s) -0.87 2.67 -0.01; N(s) 1.39 2.95 0.05"}}, "run_times": ["a search for a fragment's poses with the learned potential PET-MAD (102 atoms): 676 s on 16 vCPUs (Intel Xeon).", "a search for a step's saddles with the learned potential PET-MAD (102 atoms): 595 s on 16 vCPUs (Intel Xeon).", "rev-vdW-DF2 search for a saddle and its ends in our DFT code, with the learned potential PET-MAD choosing the steps (102 atoms): 351 s on 16 vCPUs (AMD EPYC).", "rev-vdW-DF2 relaxation of a slab in our DFT code (96 atoms): 72 s on 16 vCPUs (Intel Xeon).", "rev-vdW-DF2 single point on a slab in our DFT code, with a search for lower electronic states, 3 runs (96 to 102 atoms): 50 to 317 s each on 16 vCPUs (AMD EPYC, Intel Xeon).", "r²SCAN+rVV10 single point on a slab in our DFT code, with a search for lower electronic states, 2 runs (96 to 102 atoms): 131 to 201 s each on 16 vCPUs (AMD EPYC, Intel Xeon).", "optB88-vdW single point on a slab in our DFT code, with a search for lower electronic states, 2 runs (96 to 102 atoms): 65 to 105 s each on 16 vCPUs (Intel Xeon).", "RPBE single point on a slab in our DFT code, with a search for lower electronic states, 2 runs (96 to 102 atoms): 47 to 143 s each on 16 vCPUs (Intel Xeon).", "searches for saddles and their ends with a learned potential, and not DFT (102 atoms): 16 s on one shared H100.", "rev-vdW-DF2 force constants of an adsorbate by finite differences in our DFT code (102 atoms): 1,506 s on 16 vCPUs (Intel Xeon)."]}